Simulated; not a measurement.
{"formula": "KMgInCl4", "space_group": "P2_1/m", "property": "electric field gradients and quadrupole couplings", "method": {"name": "r²SCAN+rVV10", "program": "dft", "known_error": "In our tests on 74 crystals, 83 quadrupole couplings of various elements lay typically 10% from the measured ones, and within 25% four times in five, though small ones can be far off."}, "notes": ["The gradients are for atoms at rest. Vzz is the tensor's principal value of largest size. A coupling is the size of eQVzz/h, for the isotope's tabulated quadrupole moment Q (Stone, IAEA, INDC(NDS)-0833, 2021). A site's number counts its element's sites in the structure's order.", "Spin–orbit coupling is left out, which can move the gradients at and beside In. In our tests it moved some heavy elements' by next to nothing, and Bi's in Bi₂Se₃ by over half.", "The remaining notes are on the crystal's structure and ground state.", "The gap of a halide in r²SCAN+rVV10 is typically 25 to 35% too narrow, by our tests."], "structure": {"cell": {"a": 7.033, "b": 6.979, "c": 8.707, "beta": 109.08}, "sites": [["K", "2e", 0.2121, 0.25, 0.0475], ["Mg", "2e", 0.7801, 0.25, 0.2086], ["In", "2e", 0.2781, 0.25, 0.5654], ["Cl", "2e", 0.597, 0.25, 0.933], ["Cl", "2e", 0.5753, 0.25, 0.3693], ["Cl", "4f", -0.0075, 0.4965, 0.7362]], "relaxed_in": "r²SCAN+rVV10", "starting_structure": "a calculated one from the Alexandria database"}, "values": {"sites": {"K": {"Vzz_1e21_V_per_m2": -1.24, "asymmetry": 0.44, "isotope": "39K", "quadrupole_coupling_size_MHz": 1.81, "highest_NQR_line_MHz": 0.931}, "Mg": {"Vzz_1e21_V_per_m2": 0.51, "asymmetry": 0.77, "isotope": "25Mg", "quadrupole_coupling_size_MHz": 2.47, "highest_NQR_line_MHz": 0.678}, "In": {"Vzz_1e21_V_per_m2": -1.63, "asymmetry": 0.64, "isotope": "115In", "quadrupole_coupling_size_MHz": 30.5, "highest_NQR_line_MHz": 4.91}, "Cl1": {"Vzz_1e21_V_per_m2": 5.41, "asymmetry": 0.02, "Vzz_axis": "towards a neighbouring Mg", "isotope": "35Cl", "quadrupole_coupling_size_MHz": 10.7, "highest_NQR_line_MHz": 5.35}, "Cl2": {"Vzz_1e21_V_per_m2": 6.1, "asymmetry": 0.38, "Vzz_axis": "towards a neighbouring Mg", "isotope": "35Cl", "quadrupole_coupling_size_MHz": 12.0, "highest_NQR_line_MHz": 6.17}, "Cl3": {"Vzz_1e21_V_per_m2": 2.27, "asymmetry": 0.46, "Vzz_axis": "at 18° to its shortest bond (to Mg)", "isotope": "35Cl", "quadrupole_coupling_size_MHz": 4.49, "highest_NQR_line_MHz": 2.33}}}, "ground_state": {"method": "r²SCAN+rVV10", "program": "dft", "energy_above_hull_meV_per_atom": 87, "magnetic_order": "none"}, "notes_on_the_results": {"notes": ["By Löwdin's projections, Cl1's p orbital along the axis of Vzz holds 1.84 electrons, and the two across it 1.95 each on average; Cl2's p orbital along the axis of Vzz holds 1.83 electrons, and the two across it 1.92 each on average; Cl3's p orbital along the axis of Vzz holds 1.88 electrons, and the two across it 1.89 each on average. These counts move charge from anions to cations, so they compare only between sites with like neighbours, and to about 0.03 electron. In our tests an imbalance of under 0.2 electron followed the gradient poorly."]}, "run_times": {"this_property": ["r²SCAN+rVV10 single point with electric field gradients (14 atoms, 96 k-points): 17 s on 16 vCPUs (Intel Xeon).", "r²SCAN+rVV10 single point (14 atoms, 96 k-points): 16 s on 16 vCPUs (Intel Xeon).", "Together these used 8.8 vCPU-minutes."]}}